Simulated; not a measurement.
{"film": "amorphous InGaZnO₄ of low density (4.75 g/cm³)", "defect": "an oxygen vacancy", "method": "Plane-wave PAW DFT in VASP 6.6.1, with the potentials In_d, Ga_d_GW, Zn, O and H, at 450 eV, in a periodic amorphous cell of about 72 metal atoms, made self-consistent at the one k-point (¼, ¼, ¼). Each run begins with a rough one in PBEsol, which in a charged cell gives a BRMIX warning, as it starts from neutral atoms. Every run is a single point at a structure that r²SCAN relaxed in our DFT code, in a cell that a learned potential had quenched. A defect's structure is a minimum from a search about one site. It needn't be the lowest there, nor its charge the stable one. The cell has one defect for about 100 O, and a uniform background cancels any charge. Its O are matched to the perfect film's by the least movement, which also names any vacant site, and a distance from the defect is from the nearest of that site and its H. r²SCAN and LAK are meta-GGAs, and HSE06 is a screened hybrid. A quadrupole coupling, as NMR sees it, is C_Q = eQV_zz/h, where V_zz is the largest principal value in size of the electric field gradient at the nucleus, with the atoms at rest and no spin. η is that tensor's asymmetry, from 0 to 1, and near 1 the sign of C_Q means little. Q is 2.85783 for ²H, −25.58 for ¹⁷O, 772 for ¹¹⁵In, 107 for ⁷¹Ga and 122 for ⁶⁷Zn, in mb (Pyykkö, Mol. Phys. 116, 1328, 2018), the last good to 8%. The cores are frozen, so their polarisation is left out. The atoms described are any H, any hydroxyl's O, the nearest metal to any H on metal and, where electrons are trapped, the nearby metal or pair of metals whose spheres gain most s electrons in r²SCAN. Beside an H, those must also match the metals that hold the electrons in our DFT code. If that leaves no O or no metal, the most changed one is added, which is that within 4 Å whose 1s level the defect moves most, up or down. In, Ga and Zn count as bonded to O within 2.65, 2.35 and 2.5 Å, and to H within 2.45, 2.2 and 2.25, and H to O within 1.3.", "film's_making": "The film is modelled by 8 cubic, periodic and stoichiometric cells of 168 atoms, with no surface and no hydrogen of their own. A learned potential cooled each from a melt, at 10 K/ps from 1,900 to 700 K, in a swollen box that it then released, which left it less dense, with wider voids. r²SCAN relaxed the cells to zero pressure, though a cube keeps a shear stress of about 1 GPa, and aged them: it put a vacancy (neutral, and +2) or a proton at each O, or a hydride beside each metal atom, relaxed, undid that and relaxed again, and kept any form that was over 0.04 eV lower with no O–O or metal–metal bond. A wider search can still find lower ones. A sputtered or ALD film isn't made so, and its structure may differ.", "known_errors": "Against PySCF's r²SCAN with all electrons in 11 small molecules, the gradients at In, Ga and Zn were on average 10 to 12% too small with the usual potentials, and 2 to 4% with semicore ones, which free the next s and p shells. With either they were about 4% too small at O, and 3% too large at H. In four cells of amorphous InGaZnO₄, semicore potentials raised In's by 10%, Ga's by 9% and Zn's by 4%. No value here is corrected for that. In five defects' cells with the usual potentials, a cutoff of 600 eV or four k-points moved an element's in r²SCAN by under 1% on average. No larger cell was tried, and no second code has repeated a film.", "lab_check": "Against seven measured couplings of Zn, Ga and O in crystalline oxides and hydroxides, r²SCAN's median miss was 20%, which misses our bar of 15%, LAK's 20% and HSE06's 18%. r²SCAN's were 20 to 26% too small at three Ga, 43% at the one Zn, and up to 17% too large at three O. With semicore potentials, which we tried afterwards, its median miss was 18%. We found none at In or H, or in a film.", "series": "Quadrupole couplings: oxygen vacancies in amorphous InGaZnO₄ of low density (4.75 g/cm³)", "cell": {"name": "cell 7, site 149", "atoms_with_no_defect": "In24 Ga24 Zn24 O96", "side_Å": 13.74, "film's_density_g/cm³": 4.75}, "charge": "0", "metals_about_the_vacant_site_in_the_perfect_film": "InGaZn", "atoms_within_4_Å_of_the_defect_or_described_below,_by_their_numbers_in_this_cell,_xyz_in_Å": "the vacant site: 0.00 0.00 0.00; In 15: -0.35 -1.13 -1.12; Ga 28: 0.08 1.67 -0.36; Zn 57: -0.47 -0.67 1.64; O 88: 1.74 1.86 0.23; O 121: 0.09 0.94 2.47; O 155: 0.24 -0.58 -3.05; O 98: 0.09 2.34 -2.07; O 142: -1.09 2.93 0.26; O 128: 0.03 -3.22 -0.63; O 117: -2.37 -1.15 2.01; O 160: 0.22 -2.31 2.55; O 104: -1.89 -1.85 -2.43; In 19: 1.87 2.15 2.29; Zn 69: 0.57 -3.76 1.18", "nuclei": [{"nucleus": "¹⁷O of atom 142", "is": "the most changed O within 4 Å", "neighbours_(and_how_many_O_each_metal_has)": "Ga at 1.83 Å (3 O), In at 2.03 Å (5 O), Zn at 2.10 Å (4 O)", "from_the_defect_Å": 3.14, "in_the_perfect_film": "Ga at 1.85 Å (4 O), In at 2.02 Å (5 O), Zn at 2.07 Å (4 O)", "moved_from_there_Å": 0.15, "in_the_perfect_film_in_r²SCAN": {"C_Q_MHz": -4.69, "η": 0.61}, "C_Q_MHz": {"r²SCAN": -4.97, "LAK": -4.61, "HSE06": -5.23}, "η": {"r²SCAN": 0.63, "LAK": 0.66, "HSE06": 0.59}}, {"nucleus": "¹¹⁵In of atom 15", "is": "a metal with a share of the trapped electrons", "neighbours": "O at 2.09, 2.15 and 2.18 Å; nearest metal Zn at 2.79 Å", "from_the_defect_Å": 1.62, "in_the_perfect_film": "O at 2.02, 2.03, 2.07 and 2.09 Å; nearest metal Ga at 3.07 Å", "moved_from_there_Å": 0.43, "s_electrons_gained_in_r²SCAN": 0.13, "in_the_perfect_film_in_r²SCAN": {"C_Q_MHz": 364, "η": 0.1}, "C_Q_MHz": {"r²SCAN": -353, "LAK": -355, "HSE06": -377}, "η": {"r²SCAN": 0.99, "LAK": 0.96, "HSE06": 0.96}}, {"nucleus": "⁷¹Ga of atom 28", "is": "a metal with a share of the trapped electrons", "neighbours": "O at 1.77, 1.83 and 1.84 Å; nearest metal Zn at 2.75 Å", "from_the_defect_Å": 1.71, "in_the_perfect_film": "O at 1.83, 1.84, 1.85 and 1.86 Å; nearest metal Zn at 2.73 Å", "moved_from_there_Å": 0.23, "s_electrons_gained_in_r²SCAN": 0.05, "in_the_perfect_film_in_r²SCAN": {"C_Q_MHz": 9.3, "η": 0.18}, "C_Q_MHz": {"r²SCAN": -23.5, "LAK": -23.2, "HSE06": -24.8}, "η": {"r²SCAN": 0.9, "LAK": 0.87, "HSE06": 0.93}}], "other_atoms_within_4_Å": {"columns": "the atom (and its neighbours), its distance from the defect in Å, C_Q in MHz in the perfect film in r²SCAN, the same here in r²SCAN, LAK and HSE06, and η here in r²SCAN", "rows": ["Zn 57 (3 O, was 4 O) 1.83 -15.7 -17.9 -17.9 -18.4 0.88", "O 88 (InGaZn, was InGaZn2) 2.56 -3.24 -4.74 -4.39 -4.89 0.94", "O 121 (InGaZn) 2.65 5.14 5.45 5.05 5.65 0.16", "O 155 (In3Ga) 3.12 -3.37 -2.99 -2.82 -3.09 0.56", "O 98 (InGaZn) 3.13 5.07 4.75 4.40 4.96 0.66", "O 128 (InZn3) 3.28 -2.95 1.80 1.60 1.89 0.66", "O 117 (In3Zn) 3.31 2.61 2.31 2.11 2.49 0.96", "O 160 (In2Zn2) 3.45 -1.39 1.94 1.81 2.06 0.36", "O 104 (InGa2) 3.60 4.35 3.95 3.69 4.13 0.17", "In 19 (5 O) 3.65 134 -152 -151 -160 0.65", "Zn 69 (4 O) 3.98 13.4 15.4 15.7 15.8 0.89"]}, "run_times": ["r²SCAN ground state, with core levels and field gradients, in VASP, 2 runs (167 to 168 atoms): 829 to 931 s each on 16 vCPUs (AMD EPYC).", "LAK ground state, with core levels and field gradients, in VASP (167 atoms): 954 s on 16 vCPUs (AMD EPYC).", "HSE06 ground state, with core levels and field gradients, in VASP (167 atoms): 2,384 s on 16 vCPUs (AMD EPYC)."]}